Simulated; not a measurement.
{"formula": "C5H13NO7", "space_group": "P2_1", "property": "orbital make-up of the electronic states", "method": {"name": "r²SCAN+rVV10, with Löwdin's projections of the states", "program": "our DFT code", "known_error": "In our tests on 61 crystals, our DFT code and VASP agreed within 0.05 eV on a centre and 1 point on a share nine times in ten, but another choice of orbitals often changes a share by 10 to 60% of itself, and typically moves a centre by 0.1 eV, or by 0.3 for an early metal's d and 0.7 for a metal's p."}, "notes": ["Our DFT code projects the states on free atoms' orbitals, made orthogonal by Löwdin's method, and our own script averages over energy, so counts and shares are approximate.", "A shell's centre is the mean energy of the middle 80% of its filled states, over all its element's atoms, and its marks are the means around their 10% and 90% points. Its count includes its share of the bonds, so a formally empty shell has one too.", "Energies are from the valence-band top, and states are counted down to −12 eV. A shell may have gaps between its marks, so its centre is a mean and needn't be a level. Weight in a distant band can pull a mark far out, and the centre too.", "The shares of the highest filled and the lowest empty state are means over any states that are degenerate with them. Those within 0.3 eV can differ, since a flatter band nearby can outweigh that state.", "The rest of the states lies in shells that aren't named, such as most elements' outer s, or in no orbital, as between the atoms.", "The remaining notes are on the crystal's structure and ground state.", "In a crystal of molecules, the gap in r²SCAN+rVV10 was typically 35 to 45% narrower than by G₀W₀ in our tests."], "caution": "Some of these results are doubtful; see the notes after them.", "structure": {"cell": {"a": 5.113, "b": 10.991, "c": 7.443, "beta": 95.94}, "sites": [["C", "2a", -0.0055, 0, 0.1752], ["C", "2a", 0.0403, 0.6126, 0.3452], ["C", "2a", 0.076, 0.4988, 0.6312], ["C", "2a", 0.0733, 0.1012, 0.4742], ["C", "2a", 0.3837, 0.2463, 0.9809], ["H", "2a", 0.0151, 0.411, 0.5708], ["H", "2a", 0.0843, 0.5248, 0.1251], ["H", "2a", 0.2123, 0.2542, 0.3968], ["H", "2a", 0.2315, 0.7173, 0.9169], ["H", "2a", 0.2803, 0.075, 0.5016], ["H", "2a", 0.2294, 0.3097, 1.0076], ["H", "2a", 0.2939, 0.8622, 0.9811], ["H", "2a", 0.3378, 0.1551, 0.0245], ["H", "2a", 0.3534, 0.7823, 0.4793], ["H", "2a", 0.389, 0.8074, 0.7853], ["H", "2a", 0.4512, 0.5064, 0.737], ["H", "2a", 0.4088, 0.246, 0.8375], ["H", "2a", 0.4672, 0.3986, 0.5018], ["O", "2a", 0.006, 0.5136, 0.2476], ["O", "2a", 0.0454, 0.2093, 0.3734], ["O", "2a", 0.1521, 0.704, 0.2985], ["O", "2a", 0.1852, 0.5322, 0.9454], ["O", "2a", 0.2222, 0.969, 0.1477], ["O", "2a", 0.3486, 0.5179, 0.6198], ["O", "2a", 0.4901, 0.823, 0.56], ["N", "2a", 0.3656, 0.7867, 0.9185]], "relaxed_in": "r²SCAN+rVV10", "starting_structure": "a measured one from the Crystallography Open Database"}, "values": {"filled_shells": {"C 2p": {"electrons_per_atom": 2.4, "centre_eV": -5.37, "lower_mark_eV": -9.0, "upper_mark_eV": -2.1}, "H 1s": {"electrons_per_atom": 0.5, "centre_eV": -6.26, "lower_mark_eV": -10.8, "upper_mark_eV": -2.8}, "O 2p": {"electrons_per_atom": 4.8, "centre_eV": -3.38, "lower_mark_eV": -7.7, "upper_mark_eV": -0.6}, "N 2p": {"electrons_per_atom": 4.1, "centre_eV": -7.0, "lower_mark_eV": -9.7, "upper_mark_eV": -3.9}}, "shares_within_0.3_eV_of_the_valence_band_top_percent": {"O 2p": 77, "C 2p": 17, "H 1s": 2, "the rest": 4}, "shares_within_0.3_eV_of_the_conduction_band_bottom_percent": {"C 2p": 53, "O 2p": 34, "H 1s": 5, "the rest": 8}, "shares_of_the_highest_filled_state_percent": {"O 2p": 75, "C 2p": 20, "H 1s": 1, "the rest": 4}, "shares_of_the_lowest_empty_state_percent": {"C 2p": 53, "O 2p": 33, "H 1s": 6, "the rest": 8}}, "ground_state": {"method": "r²SCAN+rVV10", "program": "our DFT code", "energy_above_hull_meV_per_atom": 124, "magnetic_order": "none"}, "notes_on_the_results": {"notes": ["What a shell has below the lowest energy that is counted, as in the 2s bands of N, O and F, is left out, so its count can be short. That limit may run through a band here, so the marks and centres of H 1s may depend on it."]}, "run_times": {"this_property": ["Our DFT code, r²SCAN+rVV10 single point with density of states (52 atoms, 60 k-points, 440-point k-mesh for the density of states): 99 s on 16 vCPUs (AMD EPYC)."]}}